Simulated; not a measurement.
{"formula": "TaVNiPt", "space_group": "Pmmm", "property": "orbital make-up of the electronic states", "method": {"name": "r²SCAN, with Löwdin's projections of the states", "program": "our DFT code", "known_error": "In our tests on 61 crystals, our DFT code and VASP agreed within 0.05 eV on a centre and 1 point on a share nine times in ten, but another choice of orbitals often changes a share by 10 to 60% of itself, and typically moves a centre by 0.1 eV, or by 0.3 for an early metal's d and 0.7 for a metal's p."}, "notes": ["Our DFT code projects the states on free atoms' orbitals, made orthogonal by Löwdin's method, and our own script averages over energy, so counts and shares are approximate.", "A shell's centre is the mean energy of the middle 80% of its filled states, over all its element's atoms, and its marks are the means around their 10% and 90% points. Its count includes its share of the bonds, so a formally empty shell has one too.", "Energies are from the Fermi level, and states are counted down to −12 eV, or −17 for Ta 5d and V 3d. A shell may have gaps between its marks, so its centre is a mean and needn't be a level. Weight in a distant band can pull a mark far out, and the centre too.", "Densities of states are of both spins, and are converged to about 5%, except beside narrow peaks and in dips. Those at the Fermi level are averaged over about 0.1 eV, so beside a steep edge they take in its tail.", "The rest of the states lies in shells that aren't named, such as most elements' outer s, or in no orbital, as between the atoms. Most metals' empty p shells aren't projected on, so their neighbours' counts and shares take in part of that weight.", "These states are calculated without spin–orbit coupling, which would split Pt 5d and Ta 5d."], "values": {"filled_shells": {"Ta 5d": {"electrons_per_atom": 4.1, "centre_eV": -2.8, "lower_mark_eV": -5.8, "upper_mark_eV": -0.6}, "V 3d": {"electrons_per_atom": 4.0, "centre_eV": -1.76, "lower_mark_eV": -5.0, "upper_mark_eV": -0.3}, "Ni 3d": {"electrons_per_atom": 8.8, "centre_eV": -2.2, "lower_mark_eV": -4.0, "upper_mark_eV": -1.1}, "Pt 5d": {"electrons_per_atom": 8.8, "centre_eV": -4.58, "lower_mark_eV": -5.9, "upper_mark_eV": -2.1}}, "states_at_the_fermi_level_per_eV_per_atom": 0.68, "mean_states_per_eV_per_atom_in_ranges_from_the_fermi_level": {"−1.5 to 0 eV": 1.04, "−0.3 to 0 eV": 0.74, "0 to 0.3 eV": 0.7, "0 to 1.5 eV": 0.81}, "shares_at_the_fermi_level_percent": {"V 3d": 44, "Ta 5d": 20, "Ni 3d": 19, "Pt 5d": 10, "the rest": 7}, "states_at_the_fermi_level_per_eV_per_atom_of_its_element": {"Ta 5d": 0.54, "V 3d": 1.19, "Ni 3d": 0.51, "Pt 5d": 0.26}}, "structure": {"cell": {"a": 3.692, "b": 3.842, "c": 3.942}, "sites": [["Ta", "1a", 0, 0, 0], ["V", "1f", 0.5, 0.5, 0], ["Ni", "1d", 0.5, 0, 0.5], ["Pt", "1g", 0, 0.5, 0.5]], "relaxed_in": "r²SCAN", "starting_structure": "a calculated one from the Alexandria database"}, "ground_state": {"method": "r²SCAN", "program": "our DFT code", "energy_above_hull_meV_per_atom": 71, "magnetic_order": "none"}, "notes_on_the_results": {"notes": ["Within 1.5 eV of the Fermi level the density of states, per eV and atom and averaged over about 0.1 eV, is highest (1.46) at −1.40 eV. It stays above half of that from −2.93 to −0.12 eV, which reaches beyond those 1.5 eV. Within 1.5 eV of the Fermi level it is lowest (0.46) at +1.10 eV."]}, "run_times": {"this_property": ["Our DFT code, r²SCAN single point with density of states (4 atoms, 810 k-points, 5,202-point k-mesh for the density of states): 45 s on 4 vCPUs (Intel Xeon)."]}}